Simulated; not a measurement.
{"formula": "GaAs", "crystal": "GaAs", "space_group": "F-43m", "property": "how much a point defect lowers the lattice thermal conductivity", "of": {"defect": "Sr on Ga's site", "site": "4a (0, 0, 0)", "charge": -1, "unpaired_electrons": 0, "guest's_distance_from_that_site_in_r²SCAN_Å": 0.64, "masses_amu": {"Sr": 87.6, "Ga": 69.7}, "1e20_per_cm3_as_percent_of_the_atoms": 0.23}, "series": ["Defects on Ga's site in GaAs, at a charge of −1, as scatterers of heat", "Sr on Ga's site in GaAs, at each charge, as a scatterer of heat", "Sr on Ga's site in different crystals, at a charge of −1, as a scatterer of heat"], "method": {"programs": "VASP 6.6.1 for the forces, phono3py 4.13 for three-phonon scattering and the Boltzmann equation, FourPhonon 1.3 for four-phonon scattering, and our own scripts for the sum over the three lowest branches, isotope scattering (by Tamura's formula), relaxations, force constants and T-matrix", "steps": ["The defect's spin and starting structure were taken from a separate search of ours in VASP, among several structures. By that search's energies in r²SCAN, set against HSE06's band edges, this is its stable charge for Fermi levels from 0.6 to 1.36 eV above the valence-band top, in a gap of 1.36 eV.", "It was relaxed in r²SCAN in supercells of 64 and 216 sites, and from r²SCAN's structure in HSE06 and in PBEsol in 64, each at that method's own lattice constants, in a uniform background charge. Since one k-point can distort a defect in the small supercell, r²SCAN relaxed it there with 4 symmetric ones, and the force that one alone then leaves was taken out of the other two methods' relaxations. Its distances and stretching constants are given for the large supercell in r²SCAN, and for the small one in the other two.", "In each of those, force constants were calculated for the guest and its first neighbours, and for any far-moved or spin-bearing atoms and their neighbours, by moves of ±0.02 Å, with symmetry used for equivalent atoms. In r²SCAN's small supercell that was done for the nearest 17 atoms, out to about the second neighbours, and every method takes the outer ones' part from there. HSE06 and PBEsol take the change from the small supercell to the large one from r²SCAN. Further out, to about 11 Å, the change in the force constants comes from the defect's strain and the pure crystal's third-order constants.", "Each phonon's rate of scattering is the T-matrix's, which holds to all orders for one defect in an endless crystal (after Mingo and others, 2010). It's averaged over the defect's orientations, multiplied by the concentration, and added to the phonon's other rates. A rate that is given for a frequency is a weighted mean over the phonons within about 12% of it, each scaled to it as the fourth power (or within about 20% and as the square, for the pure crystal's). So near a sharp resonance it can be far from the rate at that very frequency. Mass and bonds interfere, so their separate parts don't add up to the whole. A resonance here is a frequency at which one scattering channel's phase shift rises through an odd multiple of π/2, where that channel scatters as strongly as it can. It may be sharp or very broad, and is counted only if the shift goes on by at least 0.1π before it falls back. The shifts are found with the crystal's spectrum smoothed over about 0.2% of its highest frequency, so a resonance that needs a sharper feature of that spectrum, such as a flat band's edge, isn't counted. In 200 tests on coarser grids of frequencies and wavevectors, 96% gave the same result within 3%. In the others the lowest resonance moved by up to 60%, or was found on only one grid.", "The pure crystal was relaxed in each method, at 0 K and with no thermal expansion. HSE06's was relaxed in r²SCAN with the hybrid's change in the forces and stress added, as found in a supercell of 64 atoms.", "Its harmonic force constants come from moving each atom by ±0.02 Å, in r²SCAN in a supercell of 216 atoms. HSE06's and PBEsol's are those, plus the method's own difference from r²SCAN in 64 atoms. Each supercell has one k-point, away from Γ, and a cutoff of 420 eV. The host's Ga has its d shell in the PAW core. The dipoles' long-range part has VASP's Born charges in PBEsol, and the electronic permittivity in r²SCAN from our DFT code. It's multiplied by 1.01 in HSE06 and 0.88 in PBEsol, as fitted to their distant force constants.", "Its third- and fourth-order constants were fitted to the forces in small, randomly shaken supercells, in r²SCAN and in PBEsol. HSE06 has no fit of its own. It takes r²SCAN's, with the third order multiplied by 1.03, the ratio of the two methods' cubic forces in one shaken supercell.", "The conductivity is the lattice's alone, with three-phonon, four-phonon and natural isotope scattering, and is a mean over directions unless one is named. Relaxation times were summed over a mesh of 29,791 wavevectors, except in the three lowest branches, which our own script summed over 6,000 distinct ones that crowd towards Γ. There the three- and four-phonon rates are interpolated, with the three-phonon ones near Γ calculated on meshes two and four times as fine. For longer waves than were calculated, both are taken to fall as the square of the frequency. What the full solution of the Boltzmann equation adds to the relaxation times' result was taken from a mesh of 9,261 wavevectors, and the tunnelling between branches was added."], "known_error": "This method missed our pass mark against measurements at 300 K. For 11 impurities that give few free carriers, r²SCAN's added thermal resistivity is typically off by a factor of 1.6, either way, where the mark was 1.5. The worst three are off by 2.5 to 3, and the conductivity itself typically by 22%. Of 21 pairs of their samples that differ clearly, 15 are in the right order. A twelfth impurity gave no result. It's much worse for dopants that give free carriers. For five in Si, 3C-SiC and GaN, the measured added resistivity is typically four times r²SCAN's, and can be far more, probably because the carriers' own scattering is left out. So these values aren't those of a crystal with that many free carriers. The change in the force constants is cut off beyond the nearest atoms, in every method alike. Against r²SCAN's own forces for a frozen sound wave, on ten dopants, that put the bonds' part of the scattering off by about 10% in the middle of the acoustic band, and by a typical factor of 1.5 (2.7 at worst) at the lowest frequencies tested, either way. Against published calculations of 12 defects, r²SCAN's added resistivity is within 40% for nine. For three shallow dopants it's about two to four times smaller than theirs, which we haven't explained."}, "results": {"r²SCAN": {"mean_conductivity_at_300_K_without_free_carriers_W_per_m_K": {"pure": 43.2, "1e17 per cm³": 42.9, "1e18 per cm³": 40.9, "1e19 per cm³": 32.6, "1e20 per cm³": 17.5, "1e21 per cm³": 6.38}, "defects_per_cm3_that_lower_it_by": {"a tenth": 2.3e+18, "half": 5.4e+19}, "with_1e20_defects_per_cm3": {"fall_at_300_K_percent": 60, "added_thermal_resistivity_at_300_K_m_K_per_kW": 34, "conductivity_at_300_K_with_part_of_the_scattering_W_per_m_K": {"the change of mass alone": 41.8, "the change of the bonds alone": 17.6}, "other_conductivities_W_per_m_K": {"at 200 K": {"pure": 70.5, "with_defects": 23.1}, "at 400 K": {"pure": 30.7, "with_defects": 14.2}, "at 600 K": {"pure": 19.0, "with_defects": 10.4}, "with boundaries that limit free paths to 20 nm, at 300 K": {"pure": 7.19, "with_defects": 5.05}, "with boundaries that limit free paths to 100 nm, at 300 K": {"pure": 16.6, "with_defects": 8.74}, "with boundaries that limit free paths to 1000 nm, at 300 K": {"pure": 31.2, "with_defects": 12.2}}, "below_which_half_of_the_heat_is_carried_by_relaxation_times_at_300_K": {"frequency_THz": {"pure": 1.8}, "free_path_nm": {"pure": 190}}, "mean_scattering_rates_of_phonons_at_300_K_per_ns": {"0.5 THz": {"by_the_defects": 0.4, "by_their_mass_alone": 0.00074, "by_their_bonds_alone": 0.38, "in_the_pure_crystal": 2.2}, "1 THz": {"by_the_defects": 250, "by_their_mass_alone": 0.015, "by_their_bonds_alone": 130, "in_the_pure_crystal": 4.8}, "1.5 THz": {"by_the_defects": 85, "by_their_mass_alone": 0.14, "by_their_bonds_alone": 100, "in_the_pure_crystal": 9.0}, "2 THz": {"by_the_defects": 94, "by_their_mass_alone": 1.3, "by_their_bonds_alone": 95, "in_the_pure_crystal": 30}, "3 THz": {"by_the_defects": 64, "by_their_mass_alone": 2.2, "by_their_bonds_alone": 62, "in_the_pure_crystal": 49}, "4 THz": {"by_the_defects": 29, "by_their_mass_alone": 0.4, "by_their_bonds_alone": 28, "in_the_pure_crystal": 85}}}, "lowest_resonance": {"frequency_THz": 1.0}, "the_guest's_neighbours": [{"to": "3 As", "distance_Å": 2.89, "stretching_constant_eV_per_Å2": 5.0}, {"to": "1 As", "distance_Å": 2.92, "stretching_constant_eV_per_Å2": 5.0}], "Ga's_neighbours_in_the_pure_crystal": [{"to": "4 As", "distance_Å": 2.46, "stretching_constant_eV_per_Å2": 5.9}], "principal_stiffnesses_against_moving_that_atom_alone_eV_per_Å2": {"Sr": [5.1, 5.1, 9.8], "Ga in the pure crystal": [9.6, 9.6, 9.6]}}, "HSE06": {"mean_conductivity_at_300_K_without_free_carriers_W_per_m_K": {"pure": 46.9, "1e17 per cm³": 46.6, "1e18 per cm³": 44.3, "1e19 per cm³": 35.2, "1e20 per cm³": 18.9, "1e21 per cm³": 7.01}, "defects_per_cm3_that_lower_it_by": {"a tenth": 2.2e+18, "half": 5.4e+19}, "with_1e20_defects_per_cm3": {"fall_at_300_K_percent": 60, "added_thermal_resistivity_at_300_K_m_K_per_kW": 31, "conductivity_at_300_K_with_part_of_the_scattering_W_per_m_K": {"the change of mass alone": 45.4, "the change of the bonds alone": 19.1}, "other_conductivities_W_per_m_K": {"at 200 K": {"pure": 76.5, "with_defects": 25.1}, "at 400 K": {"pure": 33.4, "with_defects": 15.4}, "at 600 K": {"pure": 20.8, "with_defects": 11.3}, "with boundaries that limit free paths to 20 nm, at 300 K": {"pure": 7.42, "with_defects": 5.2}, "with boundaries that limit free paths to 100 nm, at 300 K": {"pure": 17.3, "with_defects": 9.06}, "with boundaries that limit free paths to 1000 nm, at 300 K": {"pure": 33.3, "with_defects": 12.9}}, "below_which_half_of_the_heat_is_carried_by_relaxation_times_at_300_K": {"frequency_THz": {"pure": 1.8}, "free_path_nm": {"pure": 220}}, "mean_scattering_rates_of_phonons_at_300_K_per_ns": {"0.5 THz": {"by_the_defects": 0.28, "by_their_mass_alone": 0.0007, "by_their_bonds_alone": 0.27, "in_the_pure_crystal": 1.9}, "1 THz": {"by_the_defects": 69, "by_their_mass_alone": 0.014, "by_their_bonds_alone": 30, "in_the_pure_crystal": 4.4}, "1.5 THz": {"by_the_defects": 93, "by_their_mass_alone": 0.12, "by_their_bonds_alone": 110, "in_the_pure_crystal": 7.9}, "2 THz": {"by_the_defects": 93, "by_their_mass_alone": 1.2, "by_their_bonds_alone": 94, "in_the_pure_crystal": 27}, "3 THz": {"by_the_defects": 64, "by_their_mass_alone": 2.3, "by_their_bonds_alone": 62, "in_the_pure_crystal": 50}, "4 THz": {"by_the_defects": 30, "by_their_mass_alone": 0.37, "by_their_bonds_alone": 29, "in_the_pure_crystal": 70}}}, "lowest_resonance": {"frequency_THz": 1.1}, "the_guest's_neighbours": [{"to": "3 As", "distance_Å": 2.88, "stretching_constant_eV_per_Å2": 5.1}, {"to": "1 As", "distance_Å": 2.9, "stretching_constant_eV_per_Å2": 5.3}], "Ga's_neighbours_in_the_pure_crystal": [{"to": "4 As", "distance_Å": 2.45, "stretching_constant_eV_per_Å2": 6.1}], "principal_stiffnesses_against_moving_that_atom_alone_eV_per_Å2": {"Sr": [5.1, 5.1, 9.7], "Ga in the pure crystal": [10.0, 10.0, 10.0]}}, "PBEsol": {"mean_conductivity_at_300_K_without_free_carriers_W_per_m_K": {"pure": 36.9, "1e17 per cm³": 36.7, "1e18 per cm³": 34.9, "1e19 per cm³": 27.3, "1e20 per cm³": 14.6, "1e21 per cm³": 5.7}, "defects_per_cm3_that_lower_it_by": {"a tenth": 2.2e+18, "half": 4.9e+19}, "with_1e20_defects_per_cm3": {"fall_at_300_K_percent": 61, "added_thermal_resistivity_at_300_K_m_K_per_kW": 41, "conductivity_at_300_K_with_part_of_the_scattering_W_per_m_K": {"the change of mass alone": 35.9, "the change of the bonds alone": 14.7}, "other_conductivities_W_per_m_K": {"at 200 K": {"pure": 61.0, "with_defects": 19.6}, "at 400 K": {"pure": 26.2, "with_defects": 11.8}, "at 600 K": {"pure": 16.1, "with_defects": 8.53}, "with boundaries that limit free paths to 20 nm, at 300 K": {"pure": 6.14, "with_defects": 4.34}, "with boundaries that limit free paths to 100 nm, at 300 K": {"pure": 13.6, "with_defects": 7.19}, "with boundaries that limit free paths to 1000 nm, at 300 K": {"pure": 25.8, "with_defects": 9.76}}, "below_which_half_of_the_heat_is_carried_by_relaxation_times_at_300_K": {"frequency_THz": {"pure": 1.6}, "free_path_nm": {"pure": 250}}, "mean_scattering_rates_of_phonons_at_300_K_per_ns": {"0.5 THz": {"by_the_defects": 0.72, "by_their_mass_alone": 0.00092, "by_their_bonds_alone": 0.67, "in_the_pure_crystal": 1.9}, "1 THz": {"by_the_defects": 150, "by_their_mass_alone": 0.02, "by_their_bonds_alone": 270, "in_the_pure_crystal": 5.0}, "1.5 THz": {"by_the_defects": 100, "by_their_mass_alone": 0.24, "by_their_bonds_alone": 99, "in_the_pure_crystal": 11}, "2 THz": {"by_the_defects": 85, "by_their_mass_alone": 2.1, "by_their_bonds_alone": 86, "in_the_pure_crystal": 44}, "3 THz": {"by_the_defects": 58, "by_their_mass_alone": 2.2, "by_their_bonds_alone": 57, "in_the_pure_crystal": 70}, "4 THz": {"by_the_defects": 56, "by_their_mass_alone": 0.49, "by_their_bonds_alone": 53, "in_the_pure_crystal": 130}}}, "lowest_resonance": {"frequency_THz": 0.9}, "the_guest's_neighbours": [{"to": "3 As", "distance_Å": 2.89, "stretching_constant_eV_per_Å2": 4.7}, {"to": "1 As", "distance_Å": 2.92, "stretching_constant_eV_per_Å2": 4.8}], "Ga's_neighbours_in_the_pure_crystal": [{"to": "4 As", "distance_Å": 2.46, "stretching_constant_eV_per_Å2": 5.9}], "principal_stiffnesses_against_moving_that_atom_alone_eV_per_Å2": {"Sr": [4.3, 4.3, 9.1], "Ga in the pure crystal": [9.3, 9.3, 9.3]}}}, "agreement": "At 300 K, 1e20 of these defects per cm³ lower the mean conductivity by 60% in r²SCAN, 60% in HSE06 and 61% in PBEsol. So the methods roughly agree on the added resistivity, whose largest value is 1.32 times the smallest. Beside that of the Ga that it replaces, the guest's mean stiffness is 31% lower in r²SCAN, 33% lower in HSE06 and 37% lower in PBEsol. In every method the change of the bonds alone scatters more than that of mass. The lowest resonance is at 1.0 THz in r²SCAN, 1.1 THz in HSE06 and 0.9 THz in PBEsol.", "structure": {"host": {"cell_in_Å": {"r²SCAN": {"a": 5.672}, "HSE06": {"a": 5.667}, "PBEsol": {"a": 5.683}}, "sites_in_r²SCAN": [["Ga", "4a", 0.0, 0.0, 0.0], ["As", "4c", 0.25, 0.25, 0.25]], "starting_structure": "a measured one from the Crystallography Open Database"}, "the_guest's_place_in_r²SCAN_as_fractions_of_the_cell": [0.935, 0.935, 0.065], "nearby_atoms_in_r²SCAN_in_Å_from_the_guest_with_x_along_a_and_y_in_the_plane_of_a_and_b": [["Sr", 0.0, 0.0, 0.0], ["As", 1.89, 1.89, 1.11], ["As", -1.11, 1.89, -1.89], ["As", 1.89, -1.11, -1.89], ["As", -1.69, -1.69, 1.69], ["Ga", -2.56, -2.56, -0.4], ["Ga", 0.4, -2.56, 2.56], ["Ga", -2.56, 0.4, 2.56], ["Ga", -2.48, 0.44, -3.25], ["Ga", 3.25, 0.44, 2.48], ["Ga", 3.25, -2.48, -0.44], ["Ga", 0.44, -2.48, -3.25], ["Ga", -2.48, 3.25, -0.44], ["Ga", 0.44, 3.25, 2.48]]}, "notes": {"on all the methods": ["These values are for this defect alone, spread at random, with no clusters or precipitates. The higher concentrations may be far more than the crystal can dissolve.", "A charged defect comes with free carriers or with other defects that balance its charge, and their own scattering is left out, as is any heat that carriers conduct. For a shallow dopant, the free carriers can scatter more than the dopant does.", "The charge's pull on the ions is included only within the supercell. In 16 tests in r²SCAN, carrying it on to 11 Å by Coulomb's law typically raised the added resistivity by about 10% (from −4 to +21%), so it's probably a little low here, unless other charges screen that pull. The rates at the lowest frequencies typically rose by half, and at most nearly threefold, while some others fell. In 56 more tests it moved the lowest resonance by over 10% in about a tenth, and at most by a factor of two.", "In r²SCAN the guest has moved 0.6 Å off the site of the Ga that it replaces, so it isn't a plain substitution.", "Spin–orbit coupling is left out.", "In r²SCAN, the added resistivity at 1e20 per cm³ changes by 1.2% without the finest mesh of wavevectors, by relaxation times, and by 3.7% if the second neighbours' own force constants come from the strain alone.", "In the small supercell, one k-point leaves a force of up to 0.14 eV/Å in r²SCAN on the structure that was relaxed with several. So the defect feels its periodic images strongly there, and the other methods' differences from r²SCAN are less sure.", "The pure crystal's own force constants and scattering rates were calculated once beforehand, in 113 core-hours, which the runs below leave out.", "VASP prints its BRMIX warning once in a charged cell's first, rough run, since that starts from neutral atoms' density. That one is harmless."], "on r²SCAN": ["The guest is held so loosely that it would move by 0.18 Å (root mean square) along its softest direction at 300 K, against 0.09 Å in the pure crystal. Harmonic force constants describe that poorly, so these values are rough."], "on PBEsol": ["The guest is held so loosely that it would move by 0.21 Å (root mean square) along its softest direction at 300 K, against 0.10 Å in the pure crystal. Harmonic force constants describe that poorly, so these values are rough."]}, "run_times": ["r²SCAN relaxation in VASP, 2 runs (64 to 216 atoms): 717 to 1,395 s each on 32 vCPUs (AMD EPYC, Intel Xeon).", "r²SCAN relaxation in VASP (64 atoms): 65 s on 16 vCPUs (AMD EPYC).", "r²SCAN force constants in VASP (64 atoms): 1,623 s on 16 vCPUs (AMD EPYC).", "the change in the force constants, and the supercell's stability, 4 runs: 1 to 2 s each on 4 vCPUs (AMD EPYC, Intel Xeon).", "r²SCAN force constants in VASP, 4 runs (216 atoms): 1,047 to 1,575 s each on 32 vCPUs (AMD EPYC, Intel Xeon).", "the T-matrix, and the Boltzmann equation in phono3py, 3 runs: 397 to 566 s each on 16 vCPUs (AMD EPYC).", "the scattering's phase shifts, for any resonances, 3 runs: 79 to 89 s each on 16 vCPUs (Intel Xeon).", "HSE06 relaxation in VASP (64 atoms): 303 s on 16 vCPUs (AMD EPYC).", "HSE06 force constants in VASP (64 atoms): 2,707 s on 16 vCPUs (AMD EPYC).", "PBEsol relaxation in VASP (64 atoms): 103 s on 16 vCPUs (AMD EPYC).", "PBEsol force constants in VASP (64 atoms): 299 s on 16 vCPUs (AMD EPYC)."]}